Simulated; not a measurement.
{"fragment": "H2O2", "formula": "H2O2", "covered_by": "PF3*, 3 in the cell, or 3.0 a nm²", "face": "Rh(111)", "about": "Part of a network of reactions for the thermal atomic layer deposition of Rh on itself. The slab was cut from the crystal at rev-vdW-DF2's lattice (a = 3.811 Å), and is 6.6 Å thick, with its lowest 50% of atoms held. In rev-vdW-DF2's tests of this slab with Cl, CO and an adatom, a finer k-mesh than the energies' moved an energy of adsorption by up to 0.01 eV (0.6%), a wider cell (where the site was the same) by 0.04 eV (2.1%), and more held layers by 0.06 eV (3.0%), where the percentages are of those energies' mean size. The clean slab has no moment in rev-vdW-DF2, but r²SCAN+rVV10 has a magnetic state that is 3 meV an atom lower, which isn't used.", "method": "Plane-wave PAW DFT in our DFT code. rev-vdW-DF2 made the structures and vibrations, from starts that learned potentials proposed, and r²SCAN+rVV10, optB88-vdW and RPBE are single points on those structures. optB88-vdW is close kin to rev-vdW-DF2, so their agreement shows little. RPBE has no dispersion, so it binds large fragments too weakly, to the slab and to each other. A star marks what is adsorbed. Energies are electronic, with no zero-point energy unless they say so. PET-MAD ran with D3 dispersion. The slab is Rh64, with its lowest 32 atoms held, in a cell of 1.01 nm² by 22.5 Å, with a dipole correction. Its k-mesh is 2×2 shifted for structures and 3×3 shifted for energies, which are extrapolated from a Gaussian smearing of 0.2 eV. Each energy had a search for lower electronic states. rev-vdW-DF2's also tested for a magnet, and the other methods have spin only where it found one. In a bond or a structure the slab's atoms are marked (s) and the layer's (l), and z is from the slab's highest atom under the layer alone. Atoms count as bonded within 1.22 times the sum of their covalent radii plus 0.1 Å, and hollows of different stacking aren't told apart. Wavenumbers are with the slab held still, so by the reduced mass the stretch of a bond to one of its atoms is too low, by up to about half where that atom is much the lighter. The layer is held still too, so the stretch of a heavy atom's bond to one of its light atoms can be several times too low. The layer's copies are spectators, and whatever the equation names is added to them. Every structure has that same count, which stay whole on the slab but are arranged anew, and its energy is taken against the layer alone, as its own search arranged it, which needn't be the lowest way. What is added can squeeze the spectators into the rest of a small cell, which can cost more than on a wide face at this coverage. Only a metal atom that is added, bare or in a complex, may bond to spectators, and not if one of its ligands is their like. Any other bond to one counts as another species, and so as another step. Whether such a layer would form, or last at a process's temperature, isn't tested here.", "the_layer_alone_in_rev-vdW-DF2": {"copies_by_their_bonds": {"P to 1 Rh": 3}}, "known_errors": ["Against 9 binding energies of H, O and small molecules on Ru, Rh and Ir, derived from measurements, the mean absolute error was 0.33 eV (29% of the mean size) in rev-vdW-DF2, 0.49 (43%) in r²SCAN+rVV10, 0.33 (29%) in optB88-vdW and 0.29 (25%) in RPBE. In rev-vdW-DF2, all of them were too strong. RPBE's error is mostly that of NH₃ and two alkanes, which it binds too weakly or not at all. In rev-vdW-DF2, 7 differences between them of over 0.2 eV (0.61 on average) were 25% off, and 100% had the right sign. So rev-vdW-DF2 missed our pass mark (0.2 eV and 25%, with differences under 50% off and 85% right in sign). Trends between faces are barely tested. No measured case had a halogen, a precursor or a large ligand, or was on Mo or a compound.", "That check is of clean faces. Among spectators only two values were checked, water's binding among O on Ru and CO's barrier to burning among O on Rh (with 0.44 of a layer, against the measured 0.5), and the mean absolute error was 0.18 eV (20% of the mean size) in rev-vdW-DF2, 0.33 (37%) in r²SCAN+rVV10, 0.18 (21%) in optB88-vdW and 0.27 (30%) in RPBE. These are too few for a pass.", "A lower arrangement may exist. A fragment that is no step's reactant has seldom had such a start.", "Of 161 random states and tops on covered faces, a search twice as long from another seed found one lower by over 0.1 eV for 29 (18%), by 1.12 eV at most, and only a higher one for 25. It found one for 1 of the 2 that had none.", "In 14 random cases with no spin in the narrower cells, VASP's r²SCAN+rVV10 gave the saddles' heights over their two ends within 0.008 eV of this program's on average (1.0% of their mean size), and 0.04 eV at worst."], "search": "The learned potential PET-MAD relaxed 72 starts, and then 32 changes to the lowest. Some were set aside, as it broke up (9 starts). Another learned potential relaxed the lowest again. DFT relaxed 5 of the proposed structures.", "reaction": "H2O2(g) → H2O2*", "its_energy_eV": {"covered": {"rev-vdW-DF2": -0.68, "r²SCAN+rVV10": -0.85, "optB88-vdW": -0.73, "RPBE": -0.05, "range": "0.80 eV, 139% of their mean size (0.17 eV without RPBE)", "signs": "agree"}}, "in_rev-vdW-DF2": {"bonded": "O to 1 Rh", "bonds_to_the_slab_Å": {"O3–Rh(s)": [2.21]}, "own_bonds_Å": {"O1–H2": 1.0, "O1–O3": 1.49, "O3–H4": 0.99}, "bader_charge_e": -0.0, "bader_charges_e": {"O1": -0.52, "H2": 0.52, "O3": -0.58, "H4": 0.57}, "work_function_eV": {"the_layer_alone": 5.61, "with_it": 5.62}, "wavenumbers_cm-1": "45 72 89 161 246 267 549 720 1218 1336 3244 3467", "to_the_nearest_spectators_Å": ["H4–F(l) 3.00", "O1–F(l) 3.09", "H2–F(l) 3.24"], "structure_Å": "O1 0.00 0.00 2.83; H2 -0.54 0.35 2.07; O3 1.20 -0.47 2.09; H4 1.84 0.26 2.28; Rh(s) 1.08 -0.50 -0.11; F(l) 3.05 2.94 2.89; F(l) -3.09 -0.20 2.96; F(l) -2.26 2.97 2.92"}, "notes": ["So that value says nothing of the layer's effect, and isn't given."], "run_times": ["a search for a fragment's layers with the learned potential PET-MAD (96 atoms): 1,648 s on 16 vCPUs (AMD EPYC).", "anneals by molecular dynamics, and relaxations with a learned potential, and not DFT (76 atoms): 96 s on one shared H100.", "relaxations with a learned potential, and not DFT, 2 runs (76 to 80 atoms): 1 to 4 s each on one shared H100.", "rev-vdW-DF2 relaxation of a slab in our DFT code, 9 runs (76 to 80 atoms): 60 to 341 s each on 16 vCPUs (AMD EPYC, Intel Xeon).", "rev-vdW-DF2 single point on a slab in our DFT code, with a search for lower electronic states, 3 runs (76 to 80 atoms): 48 to 265 s each on 16 vCPUs (AMD EPYC, Intel Xeon).", "a search for a fragment's poses with the learned potential PET-MAD (68 atoms): 229 s on 16 vCPUs (AMD EPYC).", "a search for a fragment's poses among spectators with the learned potential PET-MAD (80 atoms): 429 s on 16 vCPUs (AMD EPYC).", "r²SCAN+rVV10 single point on a slab in our DFT code, with a search for lower electronic states, 2 runs (76 to 80 atoms): 117 to 483 s each on 16 vCPUs (AMD EPYC, Intel Xeon).", "optB88-vdW single point on a slab in our DFT code, with a search for lower electronic states, 2 runs (76 to 80 atoms): 39 to 99 s each on 16 vCPUs (AMD EPYC, Intel Xeon).", "RPBE single point on a slab in our DFT code, with a search for lower electronic states, 2 runs (76 to 80 atoms): 39 to 44 s each on 16 vCPUs (AMD EPYC).", "rev-vdW-DF2 force constants of an adsorbate by finite differences in our DFT code (80 atoms): 396 s on 16 vCPUs (AMD EPYC)."]}